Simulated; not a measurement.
{"series": "cyclo[CH(Si)CHCHCHCH]*, on the clean faces of conductors", "what_changes": "the face", "about": "These values are gathered from the members' own records, and the series may have further members that aren't given here. A pair of members is compared in the methods that have both. The methods disagree on it if two put it in opposite orders, each by more than any stated margin, and it's otherwise too close to tell if one is within that margin. Signs are counted likewise. A percentage is null where the mean size is within the margin. Agreement between methods doesn't show that they're right.", "quantities": [{"quantity": "the energy of SiH4(g) + 5 CH4(g) → cyclo[CH(Si)CHCHCHCH]* + 9.5 H2(g), in eV", "methods_and_checks": ["Plane-wave PAW DFT. rev-vdW-DF2 made the structures and vibrations, from starts that learned potentials proposed, and r²SCAN+rVV10, optB88-vdW and RPBE are single points on those structures. optB88-vdW is close kin to rev-vdW-DF2, so their agreement shows little, and RPBE has no dispersion, so it binds large fragments too weakly. A star marks what is adsorbed. Each fragment is alone in its cell on a clean face, where a film that grows is crowded and rough. Energies are electronic, with no zero-point energy unless they say so. Against 9 binding energies of H, O and small molecules on Ru, Rh and Ir, derived from measurements, the mean absolute error was 0.33 eV (29% of the mean size) in rev-vdW-DF2, 0.49 (43%) in r²SCAN+rVV10, 0.33 (29%) in optB88-vdW and 0.29 (25%) in RPBE. In rev-vdW-DF2, all of them were too strong. RPBE's error is mostly that of NH₃ and two alkanes, which it binds too weakly or not at all. In rev-vdW-DF2, 7 differences between them of over 0.2 eV (0.61 on average) were 25% off, and 100% had the right sign. So rev-vdW-DF2 missed our pass mark (0.2 eV and 25%, with differences under 50% off and 85% right in sign). Trends between faces are barely tested. No measured case had a halogen, a precursor or a large ligand, or was on Mo or a compound."], "members": [{"member": "CoSi(100)", "rev-vdW-DF2": 4.43, "r²SCAN+rVV10": 5.1, "optB88-vdW": 4.67, "RPBE": 6.44}, {"member": "CoSi₂(110)", "rev-vdW-DF2": 4.76, "r²SCAN+rVV10": 5.31, "optB88-vdW": 4.91, "RPBE": 6.16}, {"member": "CoSi₂(111)", "rev-vdW-DF2": 4.91, "r²SCAN+rVV10": 5.38, "optB88-vdW": 5.08, "RPBE": 6.17}, {"member": "CsCl-type RuSi(110)", "note": "In DFT 1 of its 2 starts didn't stay whole, and the lowest of those became [CH]1[CH][CH]2[Si][CH]2[CH]1*, so this minimum may be a high and short-lived one, whose energy is no guide to how strongly the face binds it.", "rev-vdW-DF2": 4.67, "r²SCAN+rVV10": 5.46, "optB88-vdW": 4.94, "RPBE": 6.83}, {"member": "HfSi(210)", "rev-vdW-DF2": 5.21, "r²SCAN+rVV10": 6.05, "optB88-vdW": 5.31, "RPBE": 6.9}, {"member": "IrSi(011)", "rev-vdW-DF2": 4.09, "r²SCAN+rVV10": 4.73, "optB88-vdW": 4.23, "RPBE": 5.84}, {"member": "MnP-type RhSi(011)", "rev-vdW-DF2": 4.46, "r²SCAN+rVV10": 5.2, "optB88-vdW": 4.57, "RPBE": 6.27}, {"member": "Mo₃Si(110)", "rev-vdW-DF2": 5.01, "r²SCAN+rVV10": 5.77, "optB88-vdW": 5.08, "RPBE": 6.38}, {"member": "Mo₅Si₃(110)", "note": "In DFT 2 of its 5 starts didn't stay whole, and the lowest of those became [CH]1[CH][CH]2[Si][CH]2[CH]1*, so this minimum may be a high and short-lived one, whose energy is no guide to how strongly the face binds it.", "rev-vdW-DF2": 4.7, "r²SCAN+rVV10": 5.44, "optB88-vdW": 4.79, "RPBE": 6.35}, {"member": "NbSi₂(10-12)", "rev-vdW-DF2": 4.51, "r²SCAN+rVV10": 5.31, "optB88-vdW": 4.69, "RPBE": 6.28}, {"member": "NiSi(010)", "rev-vdW-DF2": 4.02, "r²SCAN+rVV10": 4.46, "optB88-vdW": 4.2, "RPBE": 6.0}, {"member": "NiSi(111)", "rev-vdW-DF2": 4.17, "r²SCAN+rVV10": 4.66, "optB88-vdW": 4.32, "RPBE": 5.99}, {"member": "NiSi₂(111)", "rev-vdW-DF2": 5.23, "r²SCAN+rVV10": 5.93, "optB88-vdW": 5.25, "RPBE": 6.85}, {"member": "PtSi(011)", "rev-vdW-DF2": 4.52, "r²SCAN+rVV10": 5.14, "optB88-vdW": 4.67, "RPBE": 6.19}, {"member": "ScSi(010)", "note": "In DFT 1 of its 5 starts didn't stay whole, and the lowest of those became (Cp)* + Si*, so this minimum may be a high and short-lived one, whose energy is no guide to how strongly the face binds it.", "rev-vdW-DF2": 4.72, "r²SCAN+rVV10": 5.49, "optB88-vdW": 4.69, "RPBE": 6.35}, {"member": "TaSi₂(10-12)", "rev-vdW-DF2": 4.5, "r²SCAN+rVV10": 5.26, "optB88-vdW": 4.68, "RPBE": 6.27}, {"member": "TiSi(210)", "rev-vdW-DF2": 5.27, "r²SCAN+rVV10": 6.13, "optB88-vdW": 5.37, "RPBE": 6.95}, {"member": "Ti₅Si₃(0001)", "note": "It has no spin in r²SCAN+rVV10, which would make the slab a stronger magnet. Its energy includes rev-vdW-DF2's change with spin less the clean slab's, of -0.02 eV. It had the program's warning on its electronic state: unconfirmed state. In DFT 3 of its 5 starts didn't stay whole, and the lowest of those became (Cp)* + Si*, so this minimum may be a high and short-lived one, whose energy is no guide to how strongly the face binds it.", "rev-vdW-DF2": 4.44, "r²SCAN+rVV10": 5.23, "optB88-vdW": 4.63, "RPBE": 6.56}, {"member": "ZrSi₂(021)", "rev-vdW-DF2": 4.77, "r²SCAN+rVV10": 5.51, "optB88-vdW": 4.87, "RPBE": 6.22}, {"member": "hexagonal MoSi₂(10-11)", "rev-vdW-DF2": 4.11, "r²SCAN+rVV10": 4.73, "optB88-vdW": 4.3, "RPBE": 5.82}, {"member": "tetragonal MoSi₂(110)", "rev-vdW-DF2": 4.66, "r²SCAN+rVV10": 5.43, "optB88-vdW": 4.76, "RPBE": 6.42}, {"member": "tetragonal MoSi₂(112)", "rev-vdW-DF2": 4.81, "r²SCAN+rVV10": 5.6, "optB88-vdW": 4.98, "RPBE": 6.45}, {"member": "tetragonal WSi₂(112)", "note": "In DFT 1 of its 5 starts didn't stay whole, and the lowest of those became (Cp)* + Si*, so this minimum may be a high and short-lived one, whose energy is no guide to how strongly the face binds it.", "rev-vdW-DF2": 4.82, "r²SCAN+rVV10": 5.55, "optB88-vdW": 4.89, "RPBE": 6.48}, {"member": "δ-Ni₂Si(100)", "rev-vdW-DF2": 3.5, "r²SCAN+rVV10": 3.99, "optB88-vdW": 3.77, "RPBE": 5.39}], "agreement": {"margin": 0.05, "all methods but RPBE": {"on_each_member's_sign": {"agree": 24, "disagree": 0}, "on_each_pair's_order": {"agree": 222, "disagree": 17, "too_close_to_tell": 37}}, "all methods": {"on_each_member's_sign": {"agree": 24, "disagree": 0}, "on_each_pair's_order": {"agree": 180, "disagree": 55, "too_close_to_tell": 41}}, "r²SCAN+rVV10 against rev-vdW-DF2": {"on_each_member's_sign": {"agree": 24, "disagree": 0}, "on_each_pair's_order": {"agree": 234, "disagree": 13, "too_close_to_tell": 29}, "mean_difference": 0.69, "mean_absolute_difference_as_percent_of_the_mean_size": 15.0, "mean_absolute_difference_in_changes_between_members_as_percent_of_their_mean_size": 29.4}, "optB88-vdW against rev-vdW-DF2": {"on_each_member's_sign": {"agree": 24, "disagree": 0}, "on_each_pair's_order": {"agree": 235, "disagree": 2, "too_close_to_tell": 39}, "mean_difference": 0.14, "mean_absolute_difference_as_percent_of_the_mean_size": 3.1, "mean_absolute_difference_in_changes_between_members_as_percent_of_their_mean_size": 17.3}, "RPBE against rev-vdW-DF2": {"on_each_member's_sign": {"agree": 24, "disagree": 0}, "on_each_pair's_order": {"agree": 187, "disagree": 49, "too_close_to_tell": 40}, "mean_difference": 1.72, "mean_absolute_difference_as_percent_of_the_mean_size": 37.4, "mean_absolute_difference_in_changes_between_members_as_percent_of_their_mean_size": 52.6}}}]}